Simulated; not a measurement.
{"material": "amorphous SiO₂/largely crystalline HfO₂ with an oxide layer of 50% Ce and 50% Sc", "family": "dipole layers between amorphous silica and largely crystalline hafnia", "design": {"dopant": "Sc", "codopant": "Ce", "share": 50}, "added_cations_1e14_per_cm2": {"Ce": 3.63, "Sc": 3.63}, "method": "Learned potentials made this structure. NEP89 quenched the two films, and PET-MAD relaxed them, and then, with every mass set to 25 u, melted the middle of the stack at 5000 K, held it at 3200 K for 4.5 ps, cooled it to 1400 K in 9 ps and then to 100 K, and relaxed it. r²SCAN at 500 eV (PAW, Γ point, dipole correction) then relaxed it for up to 12 steps, towards 0.12 eV/Å. Atoms tagged 0 stayed where the potentials put them, and those tagged 2 moved as one body. The undoped stacks' and crystalline oxides' values were calculated beforehand in the DFT code, with the same PAW files. A threshold shift is the vacuum step of a blank, which is the same stack with a layer of HfO₂, less this stack's.", "check_against_measurements": "This method missed its check: for six elements, differences between mean shifts were 0.32 V off, where 0.25 was allowed and predicting no change gives 0.44. That supports a large change's direction, and not its size. The other quantities are unchecked. No measured shift was compared for Ce. Measured with Sc alone, in other stacks: −0.05 V for a whole film of its oxide, with fixed charge taken out (Adachi et al., ECS Transactions 11(4), 157, 2007).", "limits": "There is no silicon channel, gate metal or fixed charge, and the layer was put at the interface by hand. The potentials have no explicit long-range electrostatics. PET-MAD's energies favour large dipoles more than r²SCAN's do, so it probably exaggerates differences between layers. The slab's free faces can set its gap. The melt's height is fixed by an assumed volume for each oxide, which the added thickness mostly repeats.", "note": "This is one small glass. Its step scatters from glass to glass by 0.6 to 1.2 V, depending on the layer, so only the mean of many is a prediction. A state's shares are as the DFT code divides it among the atoms, and another division would give other shares.", "zero_of_the_shifts": "The blank only adds HfO₂ to HfO₂, which should shift nothing, yet its vacuum step lies 0.26 ± 0.05 V from that of the stack with no layer, for an unknown cause. So the zero of these shifts is unsure by about that much, and those from the blank were mostly more negative than the measured ones.", "threshold_shift_of_all_cells_V": {"mean": -0.417, "standard_error": 0.062, "cells": 126, "mean_from_the_stack_with_no_layer": -0.152}, "r2SCAN": {"vacuum_step_hafnia_less_silica_eV": -1.109, "slab_gap_eV": 1.571, "highest_filled_state_shares": {"O": 0.95, "Si": 0.0, "Hf": 0.05, "Ce": 0.0, "Sc": 0.0}, "lowest_empty_state_shares": {"O": 0.03, "Si": 0.0, "Hf": 0.0, "Ce": 0.97, "Sc": 0.0}, "threshold_shift_V": -0.243, "largest_force_left_eV_per_angstrom": 0.079, "dopants": {"Ce": {"effective_coordination_number": 4.48, "oxygen_bond_angstrom": 2.202, "share_of_its_oxygens_on_Si": 0.41, "share_of_its_oxygens_on_Hf": 0.53}, "Sc": {"effective_coordination_number": 5.35, "oxygen_bond_angstrom": 2.103, "share_of_its_oxygens_on_Si": 0.39, "share_of_its_oxygens_on_Hf": 0.61}}, "Si_O_Si_bridges": 39, "oxygens_on_one_Si": 18, "O_O_bonds": 0}, "structure_from_the_learned_potentials": {"cell_angstrom": [10.5, 10.5, 29.0], "elements": "O O O O Si O O Si O Si O Si O O O O O Si Si O O Si Si Si O Si O O O Si O O O Si Si O O O Si O Si O O Si O Si O O Si O O O O O Si O O O O O O Si O Si Si O O O Si O O Si O O Hf O O O O O Hf O Hf Hf O O O Hf Hf O Hf Hf O O Hf Hf O O O O O O O O O Hf O O Hf Hf O O O O O O O Hf O O O Hf Hf Hf O Hf Hf O O O Hf O O O Hf O O O Hf O Hf O Hf O O O O Ce O O Sc O O O O Sc O Ce O Ce O Ce Sc O O Sc", "tags": "1110101011001110101010100111111101010000011100000000000110011100111100011122121222121121222221111111221212212122121121211121112222122112211121221111111111111111111111", "positions_angstrom": [[5.418, 3.503, 17.905], [8.746, 5.916, 9.363], [1.587, 3.2, 14.949], [5.884, 2.443, 5.569], [2.795, 2.434, 14.168], [0.564, 1.267, 5.484], [9.758, 1.44, 12.128], [8.22, 1.629, 8.37], [2.947, 7.989, 12.202], [4.904, 5.188, 10.232], [4.979, 0.571, 7.335], [3.121, 4.092, 7.752], [5.814, 9.09, 11.455], [2.767, 9.022, 9.669], [0.458, 8.307, 11.37], [8.508, 2.124, 5.33], [2.675, 0.877, 14.588], [9.2, 8.319, 5.947], [2.699, 7.799, 8.527], [8.0, 7.351, 5.341], [5.646, 0.803, 10.002], [5.835, 0.018, 8.588], [8.19, 8.623, 14.579], [1.862, 1.843, 8.847], [3.276, 1.653, 5.701], [5.963, 8.187, 10.127], [8.426, 1.757, 9.923], [3.768, 4.826, 9.094], [6.845, 1.82, 15.872], [2.009, 8.069, 10.858], [6.476, 4.582, 10.169], [2.07, 6.817, 9.722], [7.012, 6.582, 7.618], [8.038, 5.011, 10.54], [3.934, 6.487, 6.239], [5.421, 9.001, 8.83], [9.583, 1.3, 7.566], [5.411, 6.386, 5.545], [4.66, 1.943, 6.519], [0.157, 7.94, 5.297], [6.974, 6.236, 6.016], [1.829, 0.055, 11.984], [2.991, 1.654, 10.002], [9.697, 2.307, 10.758], [1.915, 0.639, 7.755], [9.534, 1.0, 5.963], [1.792, 3.168, 7.884], [2.84, 7.321, 5.38], [8.152, 7.243, 8.578], [7.395, 0.229, 8.181], [2.162, 9.77, 5.494], [4.149, 7.168, 7.681], [7.429, 4.682, 5.698], [3.195, 5.057, 6.464], [1.643, 8.293, 5.877], [4.204, 0.52, 12.155], [5.19, 6.804, 10.228], [9.048, 9.944, 5.696], [7.467, 2.858, 7.611], [7.005, 7.514, 14.706], [4.183, 4.844, 11.624], [5.688, 0.216, 11.516], [4.41, 3.12, 7.608], [1.981, 0.748, 6.11], [2.356, 5.769, 16.724], [0.536, 2.057, 9.843], [7.556, 8.11, 9.788], [4.124, 3.314, 14.466], [7.337, 3.072, 6.003], [9.196, 7.953, 7.55], [1.437, 8.235, 7.474], [2.835, 1.258, 11.574], [1.026, 9.902, 17.263], [0.69, 8.601, 19.96], [2.304, 0.614, 23.274], [0.552, 7.012, 23.699], [10.037, 7.439, 17.721], [2.308, 9.86, 21.69], [4.45, 1.516, 16.576], [5.805, 9.868, 21.687], [9.303, 0.615, 23.273], [5.804, 7.341, 21.888], [9.542, 7.013, 19.516], [5.804, 0.618, 23.271], [0.485, 3.305, 20.043], [6.896, 5.082, 15.946], [5.804, 2.091, 21.881], [2.987, 9.53, 13.726], [7.555, 8.454, 22.171], [7.555, 4.572, 23.644], [5.804, 5.867, 23.276], [0.556, 3.2, 22.173], [4.056, 4.571, 23.647], [10.0, 1.322, 18.631], [4.936, 7.495, 15.426], [0.909, 0.057, 19.105], [9.064, 5.704, 14.246], [4.091, 8.45, 19.986], [3.646, 5.727, 19.632], [7.586, 10.046, 15.039], [0.554, 4.57, 23.644], [9.305, 7.336, 21.878], [2.506, 1.173, 18.826], [7.557, 7.014, 23.698], [2.331, 7.236, 17.58], [7.555, 3.204, 22.17], [2.304, 7.333, 21.884], [6.077, 6.456, 18.912], [4.053, 8.452, 22.174], [9.213, 3.289, 19.06], [7.555, 9.822, 23.646], [0.553, 9.82, 23.641], [7.391, 3.384, 19.946], [2.304, 2.083, 21.883], [6.803, 0.85, 12.438], [8.87, 5.314, 18.753], [4.052, 7.013, 23.703], [5.655, 4.691, 19.523], [9.306, 2.086, 21.883], [9.421, 8.088, 15.513], [4.012, 3.212, 20.011], [2.2, 4.267, 19.594], [4.054, 3.204, 22.172], [5.942, 8.472, 19.085], [1.099, 5.834, 12.697], [2.441, 7.336, 19.563], [2.304, 5.864, 23.276], [5.804, 4.619, 21.689], [4.054, 1.763, 23.698], [4.056, 9.822, 23.648], [5.657, 3.404, 15.808], [7.553, 1.765, 23.696], [9.302, 9.864, 21.688], [7.8, 8.23, 19.922], [4.46, 1.647, 18.504], [9.305, 4.613, 21.686], [0.554, 1.761, 23.702], [0.935, 5.988, 19.812], [0.877, 8.237, 16.056], [4.824, 9.449, 14.714], [9.304, 5.866, 23.27], [9.596, 3.474, 17.058], [0.555, 8.45, 22.17], [2.307, 4.612, 21.691], [6.854, 3.526, 13.914], [7.999, 5.926, 11.895], [9.92, 1.186, 14.949], [7.97, 1.698, 13.978], [2.89, 7.952, 15.057], [5.679, 0.084, 18.512], [9.819, 6.738, 12.578], [1.032, 6.1, 15.81], [5.047, 6.267, 13.789], [3.824, 5.722, 16.052], [2.56, 2.545, 12.526], [10.48, 9.973, 12.602], [5.709, 8.452, 17.073], [0.604, 1.91, 16.342], [9.175, 3.865, 10.927], [3.029, 5.627, 13.244], [2.093, 4.42, 17.609], [9.044, 5.695, 16.355], [5.842, 10.479, 16.231], [8.915, 8.648, 13.092], [0.971, 9.266, 14.227], [7.03, 5.548, 13.772]]}, "structure_after_r2SCAN": {"cell_angstrom": [10.5, 10.5, 29.0], "elements": "O O O O Si O O Si O Si O Si O O O O O Si Si O O Si Si Si O Si O O O Si O O O Si Si O O O Si O Si O O Si O Si O O Si O O O O O Si O O O O O O Si O Si Si O O O Si O O Si O O Hf O O O O O Hf O Hf Hf O O O Hf Hf O Hf Hf O O Hf Hf O O O O O O O O O Hf O O Hf Hf O O O O O O O Hf O O O Hf Hf Hf O Hf Hf O O O Hf O O O Hf O O O Hf O Hf O Hf O O O O Ce O O Sc O O O O Sc O Ce O Ce O Ce Sc O O Sc", "tags": "1110101011001110101010100111111101010000011100000000000110011100111100011122121222121121222221111111221212212122121121211121112222122112211121221111111111111111111111", "positions_angstrom": [[5.717, 3.733, 17.736], [8.799, 5.917, 9.306], [1.739, 3.455, 14.793], [5.884, 2.443, 5.569], [2.936, 2.638, 14.052], [0.564, 1.267, 5.484], [9.815, 1.521, 12.096], [8.22, 1.629, 8.37], [3.047, 8.157, 12.149], [4.943, 5.214, 10.206], [4.979, 0.571, 7.335], [3.121, 4.092, 7.752], [5.87, 9.159, 11.45], [2.828, 9.083, 9.596], [0.556, 8.438, 11.29], [8.508, 2.124, 5.33], [2.776, 1.1, 14.531], [9.2, 8.319, 5.947], [2.726, 7.822, 8.503], [8.0, 7.351, 5.341], [5.664, 0.848, 9.972], [5.835, 0.018, 8.588], [8.357, 8.794, 14.476], [1.862, 1.843, 8.847], [3.276, 1.653, 5.701], [5.993, 8.211, 10.145], [8.446, 1.773, 9.918], [3.798, 4.845, 9.079], [7.052, 2.021, 15.734], [2.102, 8.161, 10.814], [6.525, 4.623, 10.134], [2.137, 6.868, 9.734], [7.012, 6.582, 7.618], [8.082, 5.05, 10.497], [3.934, 6.487, 6.239], [5.449, 9.0, 8.838], [9.583, 1.3, 7.566], [5.411, 6.386, 5.545], [4.66, 1.943, 6.519], [0.157, 7.94, 5.297], [6.974, 6.236, 6.016], [1.924, 0.199, 11.917], [3.051, 1.731, 9.937], [9.72, 2.35, 10.714], [1.915, 0.639, 7.755], [9.534, 1.0, 5.963], [1.792, 3.168, 7.884], [2.84, 7.321, 5.38], [8.152, 7.243, 8.578], [7.395, 0.229, 8.181], [2.162, 9.77, 5.494], [4.149, 7.168, 7.681], [7.429, 4.682, 5.698], [3.195, 5.057, 6.464], [1.643, 8.293, 5.877], [4.293, 0.641, 12.128], [5.212, 6.834, 10.248], [9.048, 9.944, 5.696], [7.467, 2.858, 7.611], [7.159, 7.706, 14.604], [4.26, 4.861, 11.61], [5.772, 0.287, 11.49], [4.41, 3.12, 7.608], [1.981, 0.748, 6.11], [2.556, 6.007, 16.566], [0.554, 2.054, 9.831], [7.584, 8.104, 9.803], [4.266, 3.504, 14.342], [7.337, 3.072, 6.003], [9.196, 7.953, 7.55], [1.437, 8.235, 7.474], [2.937, 1.383, 11.511], [1.3, 10.166, 17.126], [1.046, 8.873, 19.783], [2.673, 0.945, 23.081], [0.92, 7.343, 23.506], [10.327, 7.693, 17.592], [2.676, 10.192, 21.497], [4.67, 1.757, 16.439], [6.174, 10.199, 21.494], [9.672, 0.946, 23.079], [6.173, 7.672, 21.694], [9.897, 7.254, 19.395], [6.173, 0.949, 23.078], [0.84, 3.575, 19.853], [7.116, 5.265, 15.814], [6.173, 2.422, 21.688], [3.106, 9.732, 13.637], [7.924, 8.786, 21.977], [7.924, 4.903, 23.45], [6.173, 6.198, 23.082], [0.924, 3.531, 21.979], [4.424, 4.902, 23.454], [10.319, 1.578, 18.474], [5.11, 7.731, 15.286], [1.229, 0.319, 18.972], [9.231, 5.915, 14.132], [4.446, 8.718, 19.795], [4.001, 5.996, 19.382], [7.771, 10.238, 14.892], [0.923, 4.901, 23.451], [9.674, 7.667, 21.685], [2.821, 1.43, 18.686], [7.926, 7.346, 23.504], [2.576, 7.462, 17.419], [7.924, 3.535, 21.977], [2.673, 7.664, 21.691], [6.466, 6.708, 18.728], [4.422, 8.784, 21.981], [9.551, 3.537, 18.916], [7.923, 10.153, 23.452], [0.922, 10.151, 23.448], [7.727, 3.663, 19.767], [2.673, 2.414, 21.69], [6.902, 0.949, 12.369], [9.221, 5.563, 18.602], [4.421, 7.344, 23.509], [5.994, 4.956, 19.328], [9.674, 2.417, 21.69], [9.57, 8.28, 15.435], [4.356, 3.489, 19.84], [2.551, 4.528, 19.416], [4.422, 3.535, 21.979], [6.29, 8.722, 18.912], [1.247, 6.028, 12.557], [2.796, 7.596, 19.393], [2.673, 6.195, 23.083], [6.172, 4.95, 21.496], [4.422, 2.094, 23.505], [4.424, 10.152, 23.454], [5.847, 3.596, 15.648], [7.922, 2.096, 23.503], [9.671, 10.195, 21.494], [8.154, 8.513, 19.742], [4.772, 1.897, 18.356], [9.674, 4.944, 21.493], [0.923, 2.092, 23.509], [1.289, 6.26, 19.66], [1.06, 8.466, 15.965], [4.974, 9.674, 14.589], [9.673, 6.197, 23.077], [9.853, 3.71, 16.917], [0.924, 8.78, 21.976], [2.675, 4.943, 21.498], [6.972, 3.72, 13.788], [8.102, 6.013, 11.811], [10.043, 1.408, 14.862], [8.123, 1.881, 13.841], [3.041, 8.179, 14.956], [5.986, 0.333, 18.318], [9.957, 6.854, 12.444], [1.222, 6.317, 15.665], [5.214, 6.502, 13.639], [4.006, 5.935, 15.852], [2.675, 2.69, 12.42], [10.587, 10.077, 12.504], [5.93, 8.67, 16.916], [0.808, 2.097, 16.188], [9.208, 3.898, 10.896], [3.175, 5.802, 13.183], [2.333, 4.657, 17.448], [9.26, 5.914, 16.251], [6.043, 10.684, 16.087], [9.05, 8.764, 12.984], [1.088, 9.482, 14.143], [7.172, 5.748, 13.684]]}, "run_times": ["melt and quench of 2 cells with the learned potential PET-MAD, 64 runs (166 atoms): 2,159 to 4,455 s each on 4 vCPUs (AMD EPYC, Intel Xeon).", "r²SCAN relaxation, 127 runs (166 atoms): 387 to 5,953 s each on 16 vCPUs (AMD EPYC, Intel Xeon).", "HSE06 single point, 4 runs (166 atoms): 468 to 1,099 s each on 16 vCPUs (AMD EPYC, Intel Xeon)."]}